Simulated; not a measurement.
{"property": "capture of carriers at a defect's level", "host": "α-Al₂O₃", "formula": "Al2O3", "space_group": "R-3c", "defect": "C on a site of O next to an interstitial H", "symbol": "C_O–H_i", "level": "(0/-1)", "series": ["Capture at the levels of C_O–H_i in α-Al₂O₃", "Capture at the (0/-1) level of C_O in α-Al₂O₃, alone and with a neighbouring defect", "Capture at the (0/-1) level of H_i in α-Al₂O₃, alone and with a neighbouring defect"], "method": "Every value is calculated by DFT, and not measured, in our plane-wave PAW DFT code. Each is under its method's name: the screened hybrid HSE06; DD-r²SCAN, which is r²SCAN with a share of 1/ε∞ = 0.322 of unscreened exact exchange; the middle-range hybrid HISS; or plain r²SCAN, whose gap is too narrow. The cell has 190 sites, on r²SCAN's lattice, with one mean-value k-point and smooth cutoffs centred on 510 eV (HSE06 and HISS) and 540 eV (DD-r²SCAN and r²SCAN). Each charge's start came from a search of many sites, shapes and spins in r²SCAN and HSE06, on an earlier build, or from further HSE06 relaxations that bettered it. HSE06 relaxed those starts. To find two states that a downhill path joins, one charge's structure is then given the other charge and relaxed. Each method relaxed both states at those spins, and followed each along the line through the minima, with closed shells kept unpolarised. Lower electronic states were searched for at both minima's structures, and not at the other points. The points take a looser SCF tolerance than the default, which moved a test's energy by under 0.2 meV. Where the carrier leaves its orbital on the defect, the difference of the two curves is extended as a straight line. Levels have Kumagai and Oba's correction (Phys. Rev. B 89, 195205), and count from that method's own band edges. The ions beyond the cell are added, as a second vibration that a point charge displaces, to the relaxation energies, Huang–Rhys factors, light, barriers and cross-sections. Cross-sections follow Alkauskas, Yan and Van de Walle (Phys. Rev. B 90, 075202), on each method's anharmonic curves. All take HSE06's electron–phonon coupling with the bands within 26 meV of the edge, uncorrected for the cell's charge, and a point charge's Sommerfeld factor at HSE06's harmonic mean mass. That analysis is by our own code. There is no spin–orbit coupling, dispersion term, vibrational entropy or narrowing of the gap by vibrations.", "lab_check": {"result": "This kind missed most of the marks that were set before it was compared with measurements. Only its levels passed. The figures are HSE06's, mostly for Si, Ge and GaN, and no gate oxide or silicon nitride was checked.", "levels": "Passed in HSE06 and DD-r²SCAN, and missed in the other two. 55 of 57 were found, and missed by 0.13 eV on average (10% of the gap), and by up to 0.67. DD-r²SCAN's missed by 0.13, HISS's by 0.18 and r²SCAN's by 0.28. Differences within a host missed by 0.14 eV, which is 90% of their mean size, though those over 0.2 eV had the right sign in 93% of pairs. The only three in oxides (Ga₂O₃ and ZnO) were all about 0.4 eV too shallow (34 to 71% of their depth). HSE06's gaps of GaN and AlN are 8% too narrow, and the other hybrids' 5 to 16% too wide. Oxides' gaps may be further off.", "relaxation_energies": "Missed. 20 were too large by 0.17 eV on average (53% of the measured mean), as an offset and not a factor, and the other hybrids' were larger still. In GaN about 0.07 eV of that comes from how the measured ones are defined. Changes within a host were good to 28%, and those over 0.1 eV had the right sign in 96% of pairs. Ten phonon energies were 37% too low, largely as they leave out the ions beyond the cell.", "light": "Missed. All 16 energies were too low, by 0.45 eV on average (17%; DD-r²SCAN's missed by 12% and HISS's by 11%) and by up to 1.3 in ZnO, though changes over 0.2 eV within a host all had the right sign. Ten widths in GaN were within 11% on average, but their order was unreliable.", "cross_sections": "Missed badly. 30 of 44 got a value. The 16 that release under three times their relaxation energy were off by a median factor of 10, and by up to 10⁵. The other 14 were off by a median factor of about 6,000, and by up to 10¹⁰ or more, nearly all too low, as were all 7 at attractive centres.", "barriers": "Missed. The cross-sections' own had a value for only 11, which missed by 0.02 eV on average, or as much as their size. Of the 16 classical barriers on the curves, 8 were under 0.1 eV, and the rest were 0.12 to 2.3 eV. So a high barrier or a small cross-section here doesn't show that the real capture is slow."}, "known_error": "A random sample, of 69 levels of 25 defects, was repeated in HSE06 in a cell about twice as large, at one k-point. In gaps over 2 eV the levels moved by 0.3% of the gap on average, the relaxation energies by 1.5% of their mean and the barriers by 5% of theirs. In narrower gaps those were 1.3%, 7% and 27%, the last mostly in a few cases. Cross-sections typically moved under twofold, but at worst by over 10⁵ (in Ge). By the later, fuller set of those repeats, about one in nine distances between the minima, and one in seven Huang–Rhys factors, moved by 10% or more. Searching 26 crossings in all coordinates changed their barriers by about 20% of their mean, and lowered 5 by over 0.1 eV. In a small cell, VASP's HSE06 repeated 172 sums of the two relaxation energies to 0.3% of their mean in the wider gaps, and to 0.5% in the narrower. In one more it ended in another electronic state, and was 55% higher. A barrier that rests on an extended curve is rough. Searching 61 defects again, with three times the random moves, found a lower state at 7 of their 183 stable charges (4%).", "definitions": "Q is the mass-weighted distance along the straight line from the higher charge's minimum (x = 0) to the lower's (x = 1). A charge's relaxation energy is its energy at the other's structure above its own minimum. Its phonon energy is from the cell's curvature along Q about that minimum, and its Huang–Rhys factor counts the phonons in its relaxation. A barrier on the curves is the least classical energy at which the two states meet, with the carrier at its band's edge. Tunnelling or a crossing off the line can make a real activation energy far lower, and a repulsive centre's field adds to it. Marcus's is (released − λ)²/4λ, for the mean relaxation energy λ, where the two are within twofold. A capture is inverted if it releases more than the final charge's relaxation energy. Light's energies are vertical ones, between the level and that band's edge. They're given where they lie in the gap and both charges keep the carrier on the defect, and don't show that it glows. A width is at half height, for a Gaussian. It takes one vibration along the line for all those in the cell, and so is narrower than they would give wherever soft and stiff ones both take part. A cross-section is for direct capture by many phonons alone, into one final structure, and is the coefficient over √(3kT/m), with the density-of-states mass. It leaves out capture through excited or hydrogen-like states, other vibrations, Auger capture and light, so a real one can be far larger. The carrier is taken to be in its band, though many oxides trap holes by themselves. A host's atom between the sites, with an empty site beside it, has sometimes just swung aside by about 1 Å, with its bonds whole. A small v is a vacancy.", "band_gap_eV": {"HSE06": 8.11, "DD-r²SCAN": 10.15, "HISS": 9.45, "r²SCAN": 7.15}, "level_above_valence_band_eV": {"HSE06": 3.61, "DD-r²SCAN": 4.8, "HISS": 4.3, "r²SCAN": 2.94}, "distance_between_the_minima_u½Å": {"HSE06": 1.58, "DD-r²SCAN": 1.62, "HISS": 1.63, "r²SCAN": 1.55}, "longest_move_of_an_atom_Å": {"HSE06": 0.56, "DD-r²SCAN": 0.58, "HISS": 0.59, "r²SCAN": 0.52}, "part_of_each_relaxation_energy_from_ions_beyond_the_cell_eV": 0.39, "states": [{"charge": 0, "net_spin_μB": 1, "structure_in_HSE06": "One H lies between the sites, with 1 C at 1.08 Å, 2 Al at 1.85 to 2.11 Å and 2 O at 1.99 to 2.06 Å. One C lies on a 4-fold site of O, with 1 H at 1.08 Å and 4 Al at 1.96 to 2.08 Å. Those two atoms are 1.08 Å apart.", "relaxation_energy_eV": {"HSE06": 1.48, "DD-r²SCAN": 1.59, "HISS": 1.6, "r²SCAN": 1.42}, "phonon_energy_meV": {"HSE06": 69, "DD-r²SCAN": 72, "HISS": 72, "r²SCAN": 68}, "Huang_Rhys_factor": {"HSE06": 19.0, "DD-r²SCAN": 20.0, "HISS": 20.0, "r²SCAN": 19.0}}, {"charge": -1, "net_spin_μB": 0, "structure_in_HSE06": "One H lies between the sites, with 1 C at 1.08 Å, 2 Al at 1.90 to 2.02 Å and 3 O at 1.94 to 2.25 Å. One C lies on a 4-fold site of O, with 1 H at 1.08 Å and 4 Al at 1.88 to 1.97 Å. Those two atoms are 1.08 Å apart.", "relaxation_energy_eV": {"HSE06": 1.65, "DD-r²SCAN": 1.75, "HISS": 1.77, "r²SCAN": 1.6}, "phonon_energy_meV": {"HSE06": 73, "DD-r²SCAN": 75, "HISS": 76, "r²SCAN": 72}, "Huang_Rhys_factor": {"HSE06": 21.0, "DD-r²SCAN": 22.0, "HISS": 22.0, "r²SCAN": 20.0}}], "electron_capture": {"reaction": "C_O–H_i(0) + e⁻ → C_O–H_i(-1)", "centre": "neutral", "energy_released_eV": {"HSE06": 4.5, "DD-r²SCAN": 5.35, "HISS": 5.14, "r²SCAN": 4.21}, "barrier_on_the_curves_eV": {"DD-r²SCAN": "over 2.5", "HISS": "over 2.5"}, "Marcus's_barrier_eV": {"HSE06": 1.38, "DD-r²SCAN": 2.03, "HISS": 1.77, "r²SCAN": 1.21}, "emitted_light_eV": {"HSE06": 2.85, "DD-r²SCAN": 3.6, "HISS": 3.38, "r²SCAN": 2.61}, "its_width_at_0_K_eV": {"HSE06": 0.79, "DD-r²SCAN": 0.81, "HISS": 0.81, "r²SCAN": 0.79}, "absorbed_light_that_frees_the_carrier_eV": {"HSE06": 5.98, "DD-r²SCAN": 6.95, "HISS": 6.75, "r²SCAN": 5.63}, "direct_multiphonon_cross_section_at_300_K_cm²": {"HSE06": "under 1e-24", "DD-r²SCAN": "under 1e-24", "HISS": "under 1e-24", "r²SCAN": 1.2e-24}, "in_HSE06": {"coupling_eV_per_u½Å": 0.0097, "coupling_taken_at": "C_O–H_i(-1)", "Sommerfeld_factor_at_300_K": 1.0}}, "hole_capture": {"reaction": "C_O–H_i(-1) + h⁺ → C_O–H_i(0)", "centre": "attractive", "energy_released_eV": {"HSE06": 3.61, "DD-r²SCAN": 4.8, "HISS": 4.3, "r²SCAN": 2.94}, "barrier_rests_on_an_extended_curve_in": "HISS", "barrier_on_the_curves_eV": {"DD-r²SCAN": "not found, as too few points count"}, "Marcus's_barrier_eV": {"HSE06": 0.67, "DD-r²SCAN": 1.46, "HISS": 1.02, "r²SCAN": 0.34}, "emitted_light_eV": {"HSE06": 2.14, "DD-r²SCAN": 3.2, "HISS": 2.7, "r²SCAN": 1.52}, "its_width_at_0_K_eV": {"HSE06": 0.7, "DD-r²SCAN": 0.73, "HISS": 0.73, "r²SCAN": 0.7}, "absorbed_light_that_frees_the_carrier_eV": {"HSE06": 5.26, "DD-r²SCAN": 6.54, "HISS": 6.07, "r²SCAN": 4.54}, "doubts_on_the_cross_section": "With the coupling at C_O–H_i(-1) instead, HSE06 gives 2.4e-22 cm². An attractive centre often captures much faster through its hydrogen-like states.", "direct_multiphonon_cross_section_at_300_K_cm²": {"HSE06": 2e-20, "HISS": 1.3e-23, "r²SCAN": 3.1e-17}, "its_range_among_the_hybrids_in_decades": 3.2, "in_HSE06": {"coupling_eV_per_u½Å": 0.061, "coupling_taken_at": "C_O–H_i(0)", "Sommerfeld_factor_at_300_K": 15.0, "coefficient_at_300_K_cm³_per_s": 1.6e-13, "cross_section_cm²": {"150 K": 2.5e-20, "450 K": 3.5e-20}, "its_activation_energy_near_300_K_eV": 0.02}}, "agreement_between_methods": {"the_level_lies": {"in the gap's lower half": "HSE06, DD-r²SCAN, HISS and r²SCAN"}, "the_lower_barrier_on_the_curves_is": {"the hole's": "HSE06, HISS and r²SCAN"}, "the_electron's_capture_is": {"inverted": "HSE06, DD-r²SCAN, HISS and r²SCAN"}, "the_hole's_capture_is": {"inverted": "HSE06, DD-r²SCAN, HISS and r²SCAN"}, "range_of_λ_among_the_hybrids_as_percent_of_its_mean": 7}, "atoms_in_HSE06": {"orbital_that_takes_the_carrier": "By Löwdin's projections at x = 0.4 and one k-point, which can make like atoms differ, it has 65% on C1 (mostly p) and 5% on Al2 (mostly p), and 0% on the half of the atoms that is furthest from the defect.", "bonds_and_near_distances_that_change_most_Å_from_0_to_-1": ["Al4–C1 2.084 → 1.969", "Al2–O5 1.974 → 2.087", "O3–Al5 1.993 → 1.905", "Al2–C1 1.966 → 1.880", "Al2–O7 1.880 → 1.957", "Al1–O6 1.853 → 1.929"], "columns": "atom | place at x = 0, in Å from the defect's middle | move to x = 1, in Å | moments at x = 0 and 1, in μB | Bader charges likewise", "nearest_atoms": ["H1 | 0.07 0.44 -0.31 | 0.42 -0.34 -0.12 | 0.04 0.00 | 0.03 -0.07", "C1 | -0.07 -0.44 0.31 | 0.01 -0.06 -0.02 | 0.56 0.00 | -1.70 -2.27", "Al1 | 0.76 1.03 1.30 | -0.10 -0.05 -0.07 | 0.03 0.00 | 2.56 2.55", "Al2 | -1.81 -0.47 -0.61 | 0.05 0.06 0.11 | 0.06 0.00 | 2.56 2.54", "O1 | -1.02 0.86 -1.92 | 0.01 0.01 0.00 | 0.00 0.00 | -1.72 -1.73", "Al3 | 0.71 -1.74 1.66 | 0.00 0.01 -0.05 | 0.02 0.00 | 2.57 2.56", "O2 | -0.24 2.37 0.36 | -0.03 0.01 -0.01 | 0.00 0.00 | -1.72 -1.73", "Al4 | 0.62 -1.87 -1.04 | -0.02 0.03 0.04 | 0.07 0.00 | 2.57 2.56", "O3 | 1.56 -0.43 -1.84 | 0.06 -0.01 -0.07 | 0.04 0.00 | -1.71 -1.73", "O4 | 2.14 -1.80 0.32 | 0.07 -0.04 -0.01 | 0.04 0.00 | -1.71 -1.73", "O5 | -1.01 -1.71 -1.92 | 0.00 -0.01 -0.02 | 0.00 0.00 | -1.73 -1.73", "O6 | 1.45 2.25 2.53 | -0.03 -0.01 -0.03 | 0.00 0.00 | -1.73 -1.73", "O7 | -3.20 -0.45 -1.87 | 0.02 0.02 0.03 | 0.00 0.00 | -1.73 -1.73", "Al5 | 3.05 -0.43 -3.17 | 0.00 0.00 -0.01 | 0.00 0.00 | 2.59 2.59"]}, "curves_in_HSE06": {"columns": "x | Q in u½Å | the cell's energy in eV above its own minimum, of C_O–H_i(0) | of C_O–H_i(-1). Brackets mark a point that the curve leaves out, as one charge's electrons are changing their state there or before it, and a dash one that wasn't obtained.", "points": ["-1.18 | -1.86 | 2.599 | 6.486", "-0.88 | -1.40 | 1.410 | 4.687", "-0.60 | -0.95 | 0.623 | 3.285", "-0.33 | -0.52 | 0.173 | 2.209", "0.00 | 0.00 | 0.000 | 1.253", "0.20 | 0.32 | 0.054 | 0.820", "0.40 | 0.63 | 0.200 | 0.480", "0.60 | 0.95 | 0.424 | 0.225", "0.80 | 1.27 | 0.716 | 0.060", "1.00 | 1.58 | 1.082 | 0.000", "1.31 | 2.08 | 1.822 | 0.169", "1.58 | 2.50 | 2.658 | 0.621", "1.85 | 2.93 | (3.750) | 1.407", "2.14 | 3.39 | – | 2.594"]}, "host_crystal": {"primitive_cell_Å": ["-4.7596 0.0000 0.0000", "2.3798 -4.1219 0.0000", "-2.3798 1.3740 4.3321"], "supercell_matrix": [[-2, -3, -1], [0, 2, -1], [3, 0, -1]], "nearest_image_Å": 12.7, "means_over_directions_in_r²SCAN": {"optical_permittivity": 3.1, "static_permittivity": 10.1, "mean_longitudinal_optical_phonon_meV": 108}, "masses_of_one_band_and_valley_in_HSE06": {"electron": {"density_of_states": 0.38, "harmonic_mean": 0.38}, "hole": {"density_of_states": 2.1, "harmonic_mean": 0.9}}}, "run_times": ["HSE06 relaxation and search for lower electronic states in our DFT code, 3 runs (191 atoms): 22 to 27 s each on one H100.", "HSE06 in our DFT code: both charges' relaxations, the points of both curves, and the searches for lower electronic states (191 atoms): 155 s on one H100.", "HSE06 relaxation of the perfect supercell, and band edges in the primitive cell, in our DFT code (190 atoms): 22 s on one H200.", "HSE06 electron–phonon couplings with the band edges in our DFT code (191 atoms): 99 s on one H100.", "DD-r²SCAN in our DFT code: both charges' relaxations, the points of both curves, and the searches for lower electronic states (191 atoms): 235 s on one H100.", "DD-r²SCAN relaxation of the perfect supercell, and band edges in the primitive cell, in our DFT code (190 atoms): 14 s on one H200.", "HISS in our DFT code: both charges' relaxations, the points of both curves, and the searches for lower electronic states (191 atoms): 250 s on one H100.", "HISS relaxation of the perfect supercell, and band edges in the primitive cell, in our DFT code (190 atoms): 28 s on one H200.", "r²SCAN in our DFT code: both charges' relaxations, the points of both curves, and the searches for lower electronic states (191 atoms): 664 s on 32 vCPUs (AMD EPYC 9755).", "r²SCAN relaxation of the perfect supercell, and band edges in the primitive cell, in our DFT code (190 atoms): 12 s on 32 vCPUs (AMD EPYC)."]}